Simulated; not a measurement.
{"formula": "NiIn2GeO6", "space_group": "R3", "property": "effective masses", "method": {"name": "r²SCAN+U without spin–orbit coupling or phonons, as the bare bands' conductivity masses, averaged over each edge's carriers at 300 K", "program": "The DFT code and BoltzTraP2 26.3.1"}, "notes": ["A carrier's mass is the harmonic mean over directions.", "The distance to the next band is the least at one k-point, among the states within 0.1 eV of the edge.", "Spin–orbit coupling on its heavy atoms can change the masses markedly.", "The moments are held in their order, which a real crystal may have lost at 300 K. Another order, even of nearly the same energy, can halve or double a heavy mass.", "These masses can depend strongly on the U, and with the same U two codes differed by a quarter in one of our tests. Real carriers in such a crystal may hop as small polarons, which are left out.", "The remaining notes are on the crystal's structure and ground state.", "In our tests on oxides of divalent Mn or Ni, the gap in r²SCAN with a U was mostly too narrow, by up to 1.8 eV.", "r²SCAN+U can choose the wrong magnetic order, or give one to a crystal that really has none."], "caution": "Some of these results are doubtful; see the notes after them.", "values": {"electron_mass_mₑ": 0.25, "electron_density_of_states_mass_mₑ": 0.24, "effective_density_of_conduction_states_at_300_K_per_cm3": 3e+18, "distance_to_the_next_conduction_band_of_its_spin_eV": 2.0, "hole_mass_mₑ": 5.7, "hole_masses_by_direction_mₑ": {"in the ab plane": 6.0, "along c": 5.3}, "hole_density_of_states_mass_mₑ": 13, "effective_density_of_valence_states_at_300_K_per_cm3": 1.2e+21, "distance_to_the_next_valence_band_of_its_spin_eV": 0.0}, "structure": {"cell": {"a": 5.249, "c": 13.786}, "sites": [["Ni", "3a", 0, 0, 0], ["In", "3a", 0, 0, 0.2161], ["In", "3a", 0, 0, 0.7192], ["Ge", "3a", 0, 0, 0.506], ["O", "9b", 0.0277, 0.7292, 0.5972], ["O", "9b", 0.0493, 0.3364, 0.1039]], "relaxed_in": "r²SCAN+U (U = 2.4 eV on Ni)", "starting_structure": "a calculated one from the Alexandria database"}, "ground_state": {"method": "r²SCAN+U", "program": "dft", "energy_above_hull_meV_per_atom": 51, "magnetic_order": "antiferromagnetic"}, "notes_on_the_results": {"notes": ["The magnetic cell is twice as large as the crystal's primitive cell. That folds the bands, so the next band can be the same one, brought from another wavevector."], "on_the_method": {"known_error": "We have no test on magnets or on bands as narrow as its holes', whose masses depend strongly on the functional and the U, and whose real carriers often hop as small polarons."}}, "run_times": {"this_property": ["r²SCAN+U single point with band energies, 6 runs (20 atoms, 196 k-points, spin-polarised): from 24 s (bands at 46 k-points) to 93 s (bands at 320 k-points) on 16 vCPUs (AMD EPYC), summing to 5.5 min.", "BoltzTraP2, band interpolation and Boltzmann transport (20 atoms, 10 bands, 542 irreducible k-points): 30 s on 4 vCPUs (AMD EPYC).", "Together these used 91 vCPU-minutes."]}}